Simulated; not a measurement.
{"formula": "Fe2Ni5Si", "space_group": "Pbam", "property": "orbital make-up of the electronic states", "method": {"name": "r²SCAN, with Löwdin's projections of the states", "program": "our DFT code", "known_error": "In our tests on 61 crystals, our DFT code and VASP agreed within 0.05 eV on a centre and 1 point on a share nine times in ten, but another choice of orbitals often changes a share by 10 to 60% of itself, and typically moves a centre by 0.1 eV, or by 0.3 for an early metal's d and 0.7 for a metal's p."}, "notes": ["Our DFT code projects the states on free atoms' orbitals, made orthogonal by Löwdin's method, and our own script averages over energy, so counts and shares are approximate.", "A shell's centre is the mean energy of the middle 80% of its filled states, over all its element's atoms, and its marks are the means around their 10% and 90% points. Its count includes its share of the bonds, so a formally empty shell has one too.", "Energies are from the Fermi level, and states are counted down to −12 eV, or −17 for Si 3p. A shell may have gaps between its marks, so its centre is a mean and needn't be a level. Weight in a distant band can pull a mark far out, and the centre too.", "Densities of states are of both spins, and are converged to about 5%, except beside narrow peaks and in dips. Those at the Fermi level are averaged over about 0.1 eV, so beside a steep edge they take in its tail.", "The rest of the states lies in shells that aren't named, such as most elements' outer s, or in no orbital, as between the atoms. Most metals' empty p shells aren't projected on, so their neighbours' counts and shares take in part of that weight.", "The remaining notes are on the crystal's structure and ground state.", "r²SCAN puts the magnetic metals Cr, Fe and Co too low in energy beside many of their compounds, so one that has been made can seem unstable, most of all where that element is among its competing phases.", "r²SCAN can give a metal moments that are too large, or that the real one lacks, and can choose the wrong order."], "caution": "The crystal's structure or ground state is in some doubt; see the notes after the results.", "values": {"filled_shells": {"Fe 3d": {"electrons_per_atom": 6.6, "centre_eV": -3.75, "lower_mark_eV": -5.6, "upper_mark_eV": -1.3}, "Ni 3d": {"electrons_per_atom": 8.8, "centre_eV": -2.63, "lower_mark_eV": -4.6, "upper_mark_eV": -1.2}, "Si 3p": {"electrons_per_atom": 3.3, "centre_eV": -5.12, "lower_mark_eV": -7.5, "upper_mark_eV": -1.5}}, "states_at_the_fermi_level_per_eV_per_atom": 0.81, "mean_states_per_eV_per_atom_in_ranges_from_the_fermi_level": {"−1.5 to 0 eV": 0.76, "−0.3 to 0 eV": 0.71, "0 to 0.3 eV": 1.02, "0 to 1.5 eV": 0.84}, "shares_at_the_fermi_level_percent": {"Ni 3d": 52, "Fe 3d": 32, "Si 3p": 4, "the rest": 12}, "states_at_the_fermi_level_per_eV_per_atom_of_its_element": {"Fe 3d": 1.04, "Ni 3d": 0.67, "Si 3p": 0.28}}, "structure": {"cell": {"a": 4.935, "b": 9.86, "c": 3.611}, "sites": [["Fe", "4g", 0.2141, 0.134, 0], ["Ni", "2b", 0, 0, 0.5], ["Ni", "4g", 0.2172, 0.3842, 0], ["Ni", "4h", 0.035, 0.7446, 0.5], ["Si", "2d", 0, 0.5, 0.5]], "relaxed_in": "r²SCAN", "starting_structure": "a calculated one from the Alexandria database"}, "ground_state": {"method": "r²SCAN", "program": "our DFT code", "energy_above_hull_meV_per_atom": 78, "magnetic_order": "ferromagnetic", "kind_of_order_is_decided_in_this_method": false}, "notes_on_the_results": {"notes": ["Within 1.5 eV of the Fermi level the density of states, per eV and atom and averaged over about 0.1 eV, is highest (2.21) at the lower end of that range. Within 1.5 eV of the Fermi level it is lowest (0.39) at −0.45 eV.", "The remaining notes are on the crystal's structure and ground state.", "The magnetic order is undecided, since the lowest states are too close to rank with confidence."]}, "run_times": {"this_property": ["Our DFT code, r²SCAN single point with density of states (16 atoms, 280 k-points, 1,638-point k-mesh for the density of states, spin-polarised): 91 s on 16 vCPUs (AMD EPYC)."]}}